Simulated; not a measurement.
{"formula": "Ca2FeAsO6", "space_group": "P4mm", "property": "Bader charges", "method": {"name": "r²SCAN+U (U = 2.5 eV on Fe), with Bader's analysis of the density", "program": "our DFT code", "known_error": "In our tests on over 100 crystals, our DFT code's and VASP's mean charges of an element differed by 0.01 e in the median, and by about 0.3 e at most, in perchlorates, where our DFT code's match a calculation with all the electrons."}, "notes": ["A Bader charge is not an oxidation state: in a salt it's usually smaller, and in an alloy it also counts how the atoms share the space.", "Our own script averages the atoms' charges, and gives any maximum of the density on a bond between two like atoms of a non-metal or metalloid to those atoms.", "The remaining notes are on the crystal's structure and ground state.", "In our tests on oxides, the gap in r²SCAN with a U missed measured ones by 0.5 eV on average, and was about as often too wide as too narrow.", "r²SCAN+U can choose the wrong magnetic order, or give one to a crystal that really has none."], "structure": {"cell": {"a": 5.131, "c": 4.551}, "sites": [["Ca", "2c", 0.5, 0, 0], ["Fe", "1a", 0, 0, 0.4586], ["As", "1b", 0.5, 0.5, 0.4426], ["O", "1a", 0, 0, 0.862], ["O", "1b", 0.5, 0.5, 0.8179], ["O", "4d", 0.2627, 0.2627, 0.3371]], "relaxed_in": "r²SCAN+U (U = 2.5 eV on Fe)", "starting_structure": "a calculated one from the Alexandria database"}, "values": {"mean_charges_e": {"Ca": 1.62, "Fe": 1.88, "As": 2.85, "O": -1.33}, "mean_basin_volumes_Å3": {"Ca": 12.2, "Fe": 8.1, "As": 6.5, "O": 13.4}}, "ground_state": {"method": "r²SCAN+U", "program": "our DFT code", "energy_above_hull_meV_per_atom": 126, "magnetic_order": "antiferromagnetic"}, "run_times": {"this_property": ["Our DFT code, r²SCAN+U single point with Bader charges (20 atoms, 192 k-points, spin-polarised): 18 s on 16 vCPUs (AMD EPYC)."]}}